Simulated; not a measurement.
{"formula": "Rb2GeAs2", "space_group": "Ibam", "property": "effective masses", "method": {"name": "r²SCAN+rVV10 without spin–orbit coupling or phonons, as the bare bands' conductivity masses, averaged over each edge's carriers at 300 K", "program": "The DFT code and BoltzTraP2 26.3.1", "known_error": "In our tests against HSE06 with spin–orbit coupling, r²SCAN's mean masses were 8% off for the electrons of 12 semiconductors and 13% off for the holes of nine, which were mostly too light."}, "notes": ["A carrier's mass is the harmonic mean over directions.", "The distance to the next band is the least at one k-point, among the states within 0.1 eV of the edge.", "Coordinates of k are in the reciprocal axes of the conventional cell.", "The remaining notes are on the crystal's structure and ground state.", "The gap in r²SCAN+rVV10 is typically 20 to 30% too narrow, by our tests."], "values": {"electron_mass_mₑ": 1.2, "electron_masses_by_direction_mₑ": {"along c": 0.51, "along a": 2.5, "along b": 9.2}, "electron_density_of_states_mass_mₑ": 3.5, "effective_density_of_conduction_states_at_300_K_per_cm3": 1.6e+20, "conduction_bottom_at": "near k = (0, 0.89, 0.38)", "distance_to_the_next_conduction_band_eV": 0.0, "hole_mass_mₑ": 1.0, "hole_masses_by_direction_mₑ": {"along c": 0.54, "along b": 1.6, "along a": 2.6}, "hole_density_of_states_mass_mₑ": 1.2, "effective_density_of_valence_states_at_300_K_per_cm3": 3.2e+19, "valence_top_at": "zone-boundary point k = (0, 1, 0)", "distance_to_the_next_valence_band_eV": 0.45}, "structure": {"cell": {"a": 7.242, "b": 13.837, "c": 6.566}, "sites": [["Rb", "8j", 0.1649, 0.3563, 0], ["Ge", "4a", 0, 0, 0.25], ["As", "8j", 0.1669, 0.0995, 0]], "relaxed_in": "r²SCAN+rVV10", "starting_structure": "a calculated one from the Alexandria database"}, "ground_state": {"method": "r²SCAN+rVV10", "program": "dft", "energy_above_hull_meV_per_atom": 0, "magnetic_order": "none"}, "run_times": {"this_property": ["r²SCAN+rVV10 single point with band energies, 2 runs (10 atoms, 32 k-points): 14 s (bands at 1 k-point) and 29 s (bands at 32 k-points) on 4 vCPUs (Intel Xeon).", "r²SCAN+rVV10 single point with band energies, 5 runs (10 atoms, 32 k-points): from 11 s (bands at 265 k-points) to 30 s (bands at 260 k-points) on 16 vCPUs, summing to 1.8 min.", "BoltzTraP2, band interpolation and Boltzmann transport (10 atoms, 4 bands, 726 irreducible k-points): 22 s on 4 vCPUs (AMD EPYC).", "Together these used 33 vCPU-minutes."]}}